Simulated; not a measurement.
{"material": "amorphous Ta₀.₇Hf₀.₃O₂.₃₅ on monolayer MoS₂", "family": "amorphous insulators on monolayer channels", "design": {"channel": "MoS2", "host": "Ta", "guest": "Hf", "share": 0.3, "nitrogen": 0}, "what": "one periodic stack of amorphous Ta₀.₇Hf₀.₃O₂.₃₅ and monolayer MoS₂, with two interfaces", "formula": "Hf10Mo12Ta24H8O84S24", "method": "A stack is periodic, with one perfect trigonal prismatic sheet of 12 formula units between the two faces of a film of the insulator. The film was melted and quenched alone by the learned potential PET-MAD, with every mass set to 25 u, and four hydrogens on each face, which extra anions balance (two H₂O in an oxide). Restraints kept it within 21 Å, the anions apart, and each hydrogen on an anion near its face. That potential, with D3's dispersion, laid the sheet on the film and set the stack's height. Then r²SCAN+rVV10 relaxed its atoms for up to about eight steps at Γ, and r²SCAN at one other k-point lined up the sheet and the film's middle by the potentials at their atoms. The insulator's edges are medians over 6 cells of the glass alone, which PET-MAD quenched and r²SCAN relaxed. They are from PBE0 with 1/ε∞ of exact exchange, in one snapshot of PET-MAD's zero-point and 300 K vibrations. The sheet is cut from the 2H crystal, as r²SCAN+rVV10 relaxes that. Its edges are the free sheet's in HSE06, each moved as spin–orbit coupling moves r²SCAN's. The code is our DFT code, but for the crystal, the spin–orbit shifts and the glass's ε∞, which are VASP's.", "check_against_measurements": {"summary": "This method failed its check, against 20 barriers for holes by photoemission on MoS₂ and WS₂ of one or more layers. A change of insulator was 1.31 eV off (root mean square), where 0.5 was allowed and predicting no change gives 1.28. The values were 1.0 eV off, and the worst, one each of TiO₂ and ZnO, 2.5 eV. Three changes of channel on silica were 0.95 eV off, against 0.57. Six conduction edges by internal photoemission were from 0.4 eV too low to 1.4 eV too high. These figures are from before hydrogen was tethered to the anions in the melt. The channel's gap, which the barrier for electrons subtracts, is unchecked, as are the density, the permittivity and the bonds.", "properties": {}}, "caveats": ["The barriers rest on the dipoles of the film's faces, which the potential and the assumed amount of hydrogen set, and the standard errors leave that out. The potential feels no long-range field, and nothing keeps a film unpolarised. So a stack's barriers are for the film's middle, between faces whose own can differ by 2 eV. An insulator that is grown on a sheet may meet it quite differently, and its screening of the sheet's gap isn't included.", "A stack has a gap if r²SCAN gives it over 0.3 eV at its one k-point. The others are averaged in, and the mean is unsound if they are the majority.", "By our own rule, a cell is partly crystallised if its cations' strongest Bragg peak is over half a perfect crystal's. Glassy ones have 0.15 to 0.4 of it, and some lie between.", "The hybrid's gaps of these glasses can miss those of real films by about 2 eV either way. Silica's is 9.9 eV against a measured 8.9 (Afanas'ev and Stesmans, 2000).", "The quick quench leaves defects in some films, such as molecules of water, or silicon with under four anions."], "this_stack": {"electron_barrier_ev": 1.765, "hole_barrier_ev": 1.894, "r2scan_gap_at_one_k_point_ev": 2.077}, "mean_of_all_stacks": {"electron_barrier_ev": 1.596, "hole_barrier_ev": 2.063, "percent_with_a_gap": 100.0}, "partly_crystallised": false, "strongest_bragg_peak_of_the_cations": 0.345, "closest_pair_across_without_hydrogen": {"atoms": "S–Ta", "angstrom": 2.73}, "hydrogens_on_no_anion": 0, "quench_ps": 14.1, "structure_from_learned_potential": {"lattice_angstrom": [[11.0, 0.0, 0.0], [-5.5, 9.526, 0.0], [0.0, 0.0, 23.522]], "sites_fractional": [["Mo", 0.1498, 0.624, 0.0615], ["S", 0.8166, 0.2926, 0.9949], ["S", 0.8153, 0.2914, 0.1273], ["Mo", 0.3146, 0.9561, 0.0604], ["S", 0.9833, 0.6242, 0.995], ["S", 0.9826, 0.6234, 0.1269], ["Mo", 0.1503, 0.1251, 0.0606], ["S", 0.8153, 0.7917, 0.9955], ["S", 0.8177, 0.7938, 0.1276], ["Mo", 0.3156, 0.4592, 0.0624], ["S", 0.9834, 0.1257, 0.9948], ["S", 0.9849, 0.1259, 0.1268], ["Mo", 0.4824, 0.7919, 0.0618], ["S", 0.1503, 0.4587, 0.9958], ["S", 0.1493, 0.4591, 0.1279], ["Mo", 0.482, 0.2935, 0.0613], ["S", 0.1479, 0.9562, 0.9946], ["S", 0.1499, 0.9572, 0.1258], ["Mo", 0.6492, 0.6261, 0.0623], ["S", 0.3168, 0.2954, 0.9956], ["S", 0.3152, 0.2912, 0.1278], ["Mo", 0.8167, 0.9596, 0.0614], ["S", 0.482, 0.625, 0.9962], ["S", 0.4826, 0.6264, 0.1285], ["Mo", 0.6495, 0.1259, 0.0606], ["S", 0.3155, 0.7892, 0.9954], ["S", 0.3157, 0.7921, 0.1276], ["Mo", 0.8161, 0.4583, 0.0611], ["S", 0.4793, 0.1254, 0.9949], ["S", 0.4819, 0.1251, 0.1265], ["Mo", 0.9826, 0.7904, 0.0609], ["S", 0.6498, 0.4616, 0.9961], ["S", 0.6495, 0.4588, 0.1278], ["Mo", 0.9837, 0.2927, 0.0614], ["S", 0.6491, 0.9585, 0.9952], ["S", 0.6501, 0.9611, 0.1272], ["O", 0.6575, 0.6593, 0.3005], ["Hf", 0.5153, 0.7335, 0.6975], ["O", 0.2384, 0.1318, 0.8849], ["O", 0.0873, 0.3546, 0.4444], ["Ta", 0.1476, 0.9265, 0.3017], ["O", 0.8539, 0.2571, 0.8369], ["O", 0.4006, 0.7962, 0.5571], ["O", 0.9895, 0.2186, 0.6585], ["O", 0.5108, 0.657, 0.6171], ["O", 0.3518, 0.1255, 0.7942], ["O", 0.8571, 0.6332, 0.3414], ["O", 0.1552, 0.9501, 0.3839], ["Hf", 0.8726, 0.2321, 0.4407], ["O", 0.3921, 0.5001, 0.5108], ["O", 0.3931, 0.5966, 0.7598], ["Ta", 0.4062, 0.1269, 0.8713], ["O", 0.9375, 0.7587, 0.7724], ["O", 0.1424, 0.0386, 0.2379], ["Hf", 0.3842, 0.8986, 0.6229], ["O", 0.8522, 0.7604, 0.6575], ["O", 0.4439, 0.7518, 0.3373], ["O", 0.7444, 0.2679, 0.4967], ["O", 0.0464, 0.9954, 0.672], ["O", 0.3308, 0.9352, 0.8845], ["Ta", 0.1474, 0.2011, 0.6585], ["O", 0.5843, 0.3164, 0.7097], ["Hf", 0.7217, 0.0869, 0.7909], ["O", 0.0037, 0.0447, 0.4503], ["Ta", 0.1443, 0.3681, 0.3239], ["O", 0.97, 0.8983, 0.5459], ["O", 0.9956, 0.6911, 0.551], ["O", 0.5395, 0.8865, 0.7667], ["O", 0.9915, 0.559, 0.8295], ["O", 0.0283, 0.005, 0.788], ["O", 0.9354, 0.2356, 0.3487], ["O", 0.7351, 0.9319, 0.3381], ["O", 0.6731, 0.4839, 0.4477], ["O", 0.8479, 0.5106, 0.7302], ["O", 0.2052, 0.9851, 0.4884], ["O", 0.8199, 0.0133, 0.7334], ["O", 0.216, 0.9342, 0.6008], ["Ta", 0.7699, 0.1028, 0.3057], ["O", 0.1695, 0.4898, 0.5743], ["O", 0.0718, 0.7227, 0.6754], ["O", 0.1879, 0.7829, 0.3159], ["O", 0.1738, 0.5335, 0.3559], ["O", 0.7121, 0.4238, 0.6062], ["O", 0.1629, 0.1967, 0.5779], ["Ta", 0.3968, 0.864, 0.8205], ["O", 0.4141, 0.7459, 0.4496], ["O", 0.3443, 0.0716, 0.3026], ["Hf", 0.1537, 0.3432, 0.5186], ["O", 0.4212, 0.9474, 0.3882], ["O", 0.8883, 0.7707, 0.4337], ["O", 0.3423, 0.1995, 0.6391], ["O", 0.6338, 0.7313, 0.4014], ["Hf", 0.7777, 0.0811, 0.657], ["Ta", 0.6403, 0.2642, 0.5568], ["O", 0.6709, 0.7929, 0.5183], ["O", 0.2284, 0.7837, 0.7797], ["O", 0.1749, 0.2207, 0.3559], ["Hf", 0.2622, 0.7299, 0.3868], ["O", 0.1954, 0.4889, 0.8614], ["O", 0.4173, 0.4752, 0.3925], ["Ta", 0.4804, 0.6039, 0.333], ["Ta", 0.4994, 0.1259, 0.3505], ["O", 0.1175, 0.7112, 0.4443], ["Ta", 0.8559, 0.9776, 0.5198], ["O", 0.8928, 0.4175, 0.4094], ["Ta", 0.4046, 0.1744, 0.7114], ["O", 0.0729, 0.348, 0.251], ["Ta", 0.8019, 0.7774, 0.3579], ["O", 0.3983, 0.0094, 0.6965], ["O", 0.9419, 0.1875, 0.5219], ["O", 0.5832, 0.6408, 0.8617], ["O", 0.3042, 0.6982, 0.6648], ["O", 0.739, 0.9416, 0.854], ["O", 0.2505, 0.218, 0.7312], ["O", 0.08, 0.2635, 0.799], ["O", 0.5991, 0.1006, 0.2865], ["O", 0.4707, 0.0808, 0.5707], ["Hf", 0.582, 0.8927, 0.4077], ["O", 0.4071, 0.2065, 0.4091], ["Ta", 0.4848, 0.6893, 0.541], ["O", 0.4121, 0.7376, 0.8653], ["Ta", 0.156, 0.5093, 0.6533], ["Ta", 0.1802, 0.1155, 0.417], ["O", 0.6339, 0.3323, 0.3417], ["O", 0.3523, 0.3698, 0.8312], ["O", 0.8484, 0.119, 0.2377], ["Ta", 0.389, 0.5518, 0.8347], ["O", 0.0876, 0.4967, 0.7415], ["Ta", 0.7761, 0.3743, 0.6749], ["O", 0.7175, 0.2022, 0.6168], ["Ta", 0.8818, 0.8689, 0.7281], ["Hf", 0.4646, 0.3927, 0.4565], ["O", 0.2457, 0.4079, 0.6696], ["Ta", 0.0386, 0.8025, 0.4817], ["Ta", 0.0346, 0.4095, 0.8158], ["O", 0.5465, 0.073, 0.8291], ["O", 0.7548, 0.2103, 0.7227], ["O", 0.7489, 0.0097, 0.4599], ["O", 0.0054, 0.7559, 0.2432], ["Ta", 0.1816, 0.1708, 0.8099], ["Ta", 0.7712, 0.4706, 0.386], ["O", 0.5734, 0.302, 0.8839], ["O", 0.2609, 0.2435, 0.4832], ["O", 0.4917, 0.2979, 0.53], ["Hf", 0.3027, 0.1248, 0.5533], ["O", 0.8108, 0.9832, 0.5952], ["O", 0.6776, 0.1246, 0.3879], ["O", 0.9597, 0.9118, 0.3192], ["O", 0.6857, 0.7478, 0.7334], ["O", 0.3332, 0.4695, 0.2881], ["O", 0.9588, 0.4442, 0.6448], ["O", 0.5697, 0.9191, 0.6559], ["Ta", 0.0164, 0.8041, 0.617], ["Ta", 0.029, 0.6579, 0.7591], ["H", 0.9843, 0.2602, 0.2385], ["H", 0.952, 0.6735, 0.2671], ["H", 0.9378, 0.7734, 0.2238], ["H", 0.058, 0.0441, 0.2339], ["H", 0.6831, 0.8378, 0.8548], ["H", 0.6309, 0.5873, 0.8614], ["H", 0.7808, 0.9712, 0.8912], ["H", 0.6672, 0.3156, 0.8818]]}, "structure_after_r2scan": {"lattice_angstrom": [[11.0, 0.0, 0.0], [-5.5, 9.526, 0.0], [0.0, 0.0, 23.522]], "sites_fractional": [["Mo", 0.0594, 0.5931, 0.0566], ["S", 0.7296, 0.2613, 0.9905], ["S", 0.7268, 0.2597, 0.1233], ["Mo", 0.2252, 0.9253, 0.0549], ["S", 0.8921, 0.5914, 0.9895], ["S", 0.8918, 0.5935, 0.1223], ["Mo", 0.0601, 0.0932, 0.0552], ["S", 0.7249, 0.7597, 0.9897], ["S", 0.7278, 0.7617, 0.1227], ["Mo", 0.2257, 0.4273, 0.0574], ["S", 0.8934, 0.0941, 0.9891], ["S", 0.8938, 0.0919, 0.1218], ["Mo", 0.3927, 0.7608, 0.0562], ["S", 0.0598, 0.4268, 0.9905], ["S", 0.0588, 0.4268, 0.1237], ["Mo", 0.3931, 0.2627, 0.0564], ["S", 0.0584, 0.9255, 0.9884], ["S", 0.0579, 0.9246, 0.1205], ["Mo", 0.5596, 0.5944, 0.0572], ["S", 0.2266, 0.264, 0.9904], ["S", 0.225, 0.2591, 0.1232], ["Mo", 0.7264, 0.9269, 0.0558], ["S", 0.3924, 0.5926, 0.9905], ["S", 0.3929, 0.5951, 0.1235], ["Mo", 0.562, 0.0942, 0.0561], ["S", 0.2249, 0.757, 0.9896], ["S", 0.2264, 0.7614, 0.1225], ["Mo", 0.7254, 0.4261, 0.0566], ["S", 0.3953, 0.0965, 0.9906], ["S", 0.3928, 0.093, 0.1214], ["Mo", 0.8919, 0.7594, 0.0551], ["S", 0.56, 0.4303, 0.9908], ["S", 0.5593, 0.4271, 0.1235], ["Mo", 0.8938, 0.2602, 0.0568], ["S", 0.5597, 0.9268, 0.9895], ["S", 0.5606, 0.9275, 0.1226], ["O", 0.6625, 0.6755, 0.2907], ["Hf", 0.5387, 0.7343, 0.6944], ["O", 0.2438, 0.1259, 0.8868], ["O", 0.1163, 0.3632, 0.4395], ["Ta", 0.184, 0.9225, 0.3015], ["O", 0.872, 0.2592, 0.84], ["O", 0.4253, 0.8056, 0.5583], ["O", 0.0174, 0.2513, 0.6578], ["O", 0.5392, 0.6691, 0.6128], ["O", 0.3559, 0.1222, 0.7966], ["O", 0.8456, 0.6165, 0.33], ["O", 0.1745, 0.9411, 0.386], ["Hf", 0.8955, 0.2462, 0.4431], ["O", 0.4114, 0.5116, 0.5098], ["O", 0.4285, 0.6004, 0.7618], ["Ta", 0.4091, 0.1155, 0.8747], ["O", 0.9875, 0.7855, 0.764], ["O", 0.193, 0.0087, 0.2289], ["Hf", 0.4151, 0.9069, 0.6269], ["O", 0.9097, 0.7885, 0.6554], ["O", 0.4838, 0.7777, 0.3401], ["O", 0.7581, 0.2642, 0.4994], ["O", 0.0616, 0.0402, 0.6804], ["O", 0.3401, 0.9247, 0.8827], ["Ta", 0.1792, 0.2364, 0.662], ["O", 0.5954, 0.3217, 0.7132], ["Hf", 0.7368, 0.0939, 0.7915], ["O", 0.0251, 0.0028, 0.452], ["Ta", 0.1679, 0.3878, 0.3446], ["O", 0.0043, 0.9049, 0.5475], ["O", 0.0026, 0.6843, 0.5394], ["O", 0.5625, 0.8899, 0.7662], ["O", 0.0062, 0.5643, 0.8276], ["O", 0.037, 0.0134, 0.7949], ["O", 0.9599, 0.2438, 0.3561], ["O", 0.7714, 0.9527, 0.3282], ["O", 0.6935, 0.4849, 0.4648], ["O", 0.8619, 0.5241, 0.7289], ["O", 0.2409, 0.9964, 0.4894], ["O", 0.841, 0.0306, 0.7351], ["O", 0.2295, 0.9275, 0.6042], ["Ta", 0.804, 0.1297, 0.3048], ["O", 0.1827, 0.5006, 0.5751], ["O", 0.0975, 0.6917, 0.6674], ["O", 0.2323, 0.7877, 0.3201], ["O", 0.253, 0.5659, 0.3753], ["O", 0.7193, 0.4261, 0.6073], ["O", 0.1957, 0.2269, 0.5805], ["Ta", 0.4164, 0.8642, 0.818], ["O", 0.4733, 0.7708, 0.4542], ["O", 0.3706, 0.0823, 0.3131], ["Hf", 0.1826, 0.3608, 0.5186], ["O", 0.4649, 0.9714, 0.3961], ["O", 0.9067, 0.7298, 0.4225], ["O", 0.3493, 0.1949, 0.6436], ["O", 0.6837, 0.7542, 0.3961], ["Hf", 0.8087, 0.099, 0.658], ["Ta", 0.6516, 0.2668, 0.5586], ["O", 0.7073, 0.8079, 0.5183], ["O", 0.2508, 0.7805, 0.7755], ["O", 0.1946, 0.224, 0.3617], ["Hf", 0.309, 0.763, 0.3954], ["O", 0.2114, 0.4962, 0.8619], ["O", 0.4759, 0.4969, 0.3946], ["Ta", 0.4955, 0.6134, 0.3333], ["Ta", 0.5389, 0.1492, 0.3558], ["O", 0.1616, 0.7343, 0.4507], ["Ta", 0.8883, 0.9847, 0.521], ["O", 0.9231, 0.4434, 0.4162], ["Ta", 0.418, 0.1766, 0.7155], ["O", 0.0945, 0.4239, 0.2785], ["Ta", 0.822, 0.7766, 0.3423], ["O", 0.417, 0.0133, 0.6999], ["O", 0.9785, 0.1974, 0.5178], ["O", 0.6029, 0.6402, 0.8649], ["O", 0.334, 0.7079, 0.6659], ["O", 0.7561, 0.9543, 0.8569], ["O", 0.2768, 0.2382, 0.7351], ["O", 0.1015, 0.2757, 0.7952], ["O", 0.6306, 0.1309, 0.2892], ["O", 0.4824, 0.0849, 0.5743], ["Hf", 0.6297, 0.9125, 0.4045], ["O", 0.4257, 0.2099, 0.4146], ["Ta", 0.5136, 0.7068, 0.5365], ["O", 0.4339, 0.742, 0.8652], ["Ta", 0.1642, 0.5241, 0.6536], ["Ta", 0.2138, 0.1151, 0.4179], ["O", 0.6621, 0.3518, 0.3618], ["O", 0.3619, 0.3712, 0.839], ["O", 0.8969, 0.1824, 0.2397], ["Ta", 0.4106, 0.558, 0.8372], ["O", 0.0986, 0.4956, 0.7409], ["Ta", 0.7862, 0.3806, 0.6765], ["O", 0.7259, 0.2033, 0.6188], ["Ta", 0.9171, 0.8947, 0.7272], ["Hf", 0.4864, 0.3973, 0.4612], ["O", 0.2736, 0.4386, 0.6724], ["Ta", 0.0615, 0.8203, 0.4754], ["Ta", 0.0509, 0.412, 0.8171], ["O", 0.556, 0.0727, 0.8278], ["O", 0.7734, 0.2219, 0.7243], ["O", 0.795, 0.0252, 0.4567], ["O", 0.0502, 0.7361, 0.2451], ["Ta", 0.1989, 0.1792, 0.8125], ["Ta", 0.806, 0.5088, 0.4004], ["O", 0.5794, 0.2876, 0.8883], ["O", 0.2721, 0.2469, 0.483], ["O", 0.4965, 0.2958, 0.5349], ["Hf", 0.3114, 0.1249, 0.5578], ["O", 0.8465, 0.004, 0.5956], ["O", 0.7131, 0.1401, 0.3885], ["O", 0.9966, 0.9091, 0.3118], ["O", 0.7207, 0.7648, 0.725], ["O", 0.3451, 0.4644, 0.2968], ["O", 0.9616, 0.4429, 0.6426], ["O", 0.5991, 0.928, 0.6565], ["Ta", 0.0406, 0.7795, 0.61], ["Ta", 0.0497, 0.6585, 0.7576], ["H", 0.0262, 0.3454, 0.2545], ["H", 0.9922, 0.6531, 0.268], ["H", 0.9869, 0.7504, 0.2211], ["H", 0.1499, 0.0664, 0.2262], ["H", 0.7058, 0.8511, 0.8587], ["H", 0.6477, 0.584, 0.8663], ["H", 0.8125, 0.9905, 0.891], ["H", 0.6729, 0.3005, 0.8852]]}, "definitions": "The barrier for holes is the channel's valence edge less the insulator's, and that for electrons is the insulator's conduction edge less the channel's. By our own rule, the glass's valence edge passes over one filled level for every 20 anions, which in oxides usually puts it 0.2 to 0.7 eV under the highest, and with nitrogen can put it further. Its conduction edge passes over up to as many empty levels that are spread over fewer than ten atoms.", "run_times": ["r²SCAN and HSE06 on the channel in our DFT code, 2 runs (3 to 12 atoms): 8 to 30 s each on 16 vCPUs (AMD EPYC, Intel Xeon).", "melt, quench and vibrations of the glass with PET-MAD, 6 runs (97 atoms): 1,628 to 2,008 s each on 4 vCPUs (AMD EPYC).", "r²SCAN relaxation of the glass in our DFT code, 6 runs (97 atoms): 129 to 604 s each on 16 vCPUs (AMD EPYC, Intel Xeon).", "levels of the glass in our DFT code, once with HSE06 and twice with dielectric-dependent PBE0, 6 runs (97 atoms): 219 to 440 s each on 16 vCPUs (AMD EPYC, Intel Xeon).", "melt and quench of the film with PET-MAD, 16 runs (126 atoms): 765 to 1,824 s each on 4 vCPUs (AMD EPYC, Intel Xeon).", "relaxation of the sheet on the film with PET-MAD and D3, 16 runs (162 atoms): 427 to 564 s each on 4 vCPUs (AMD EPYC).", "r²SCAN+rVV10 relaxation of the stack in our DFT code, 16 runs (162 atoms): 81 to 314 s each on 16 vCPUs (AMD EPYC, Intel Xeon)."]}